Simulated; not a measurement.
{"layers_of": "SiH3", "formula": "SiH3", "series": "Only the coverage changes.", "face": "Mo₅Si₃(110)", "about": "Part of a network of reactions for the thermal atomic layer deposition of Mo5Si3 on itself. The slab was cut from the crystal at rev-vdW-DF2's lattice (a = 9.661, c = 4.905 Å), and is 6.8 Å thick, with its lowest 39% of atoms held and Si outermost. In rev-vdW-DF2 it had the lowest surface energy of 18 endings of 3 low-index faces that aren't polar, each in its smallest cell, at chemical potentials midway between those of the film's equilibria with its two neighbouring solids. In rev-vdW-DF2's tests of this slab with Cl, CO and an adatom, a finer k-mesh than the energies' moved an energy of adsorption by up to 0.01 eV (0.7%), a wider cell (where the site was the same) by 0.010 eV (0.5%), and more held layers by 0.11 eV (5.8%), where the percentages are of those energies' mean size.", "method": "Plane-wave PAW DFT in our DFT code. rev-vdW-DF2 made the structures and vibrations, from starts that learned potentials proposed, and r²SCAN+rVV10, optB88-vdW and RPBE are single points on those structures. optB88-vdW is close kin to rev-vdW-DF2, so their agreement shows little. RPBE has no dispersion, so it binds large fragments too weakly, to the slab and to each other. A star marks what is adsorbed. Energies are electronic, with no zero-point energy unless they say so. PET-MAD ran with D3 dispersion. The slab is Mo30Si24, with its lowest 21 atoms held, in a cell of 1.01 nm² by 22.5 Å, with a dipole correction. Its k-mesh is 2×2 shifted for structures and 3×3 for energies, which are extrapolated from a Gaussian smearing of 0.2 eV. Each energy had a search for lower electronic states. rev-vdW-DF2's also tested for a magnet, and the other methods have spin only where it found one. Each layer is the lowest that was found with every copy whole and touching the slab, and with no atom of the slab over about 1.8 Å from its site. It has to repeat with the cell, so an order that doesn't fit is missed. Copies may not come within bonding distance, of about 1.25 single bonds, except by metal, Si or B atoms, or as bare P. Nothing here tests a layer against breaking up, or against a compound of the film.", "known_errors": ["Against 9 binding energies of H, O and small molecules on Ru, Rh and Ir, derived from measurements, the mean absolute error was 0.33 eV (29% of the mean size) in rev-vdW-DF2, 0.49 (43%) in r²SCAN+rVV10, 0.33 (29%) in optB88-vdW and 0.29 (25%) in RPBE. In rev-vdW-DF2, all of them were too strong. RPBE's error is mostly that of NH₃ and two alkanes, which it binds too weakly or not at all. In rev-vdW-DF2, 7 differences between them of over 0.2 eV (0.61 on average) were 25% off, and 100% had the right sign. So rev-vdW-DF2 missed our pass mark (0.2 eV and 25%, with differences under 50% off and 85% right in sign). Trends between faces are barely tested. No measured case had a halogen, a precursor or a large ligand, or was on Mo or a compound.", "Against the 7 densest layers seen in vacuum on Ru and Rh, the mean absolute error was 0.10 of a layer (17% of the mean size) in rev-vdW-DF2, 0.14 (23%) in r²SCAN+rVV10, 0.10 (17%) in optB88-vdW and 0.08 (14%) in RPBE. Ours end where one more molecule binds by under 30 kT, partly at assumed temperatures, and Cl's and Br's were 56% and 31% too dense in rev-vdW-DF2, though slow sticking may limit the measured ones. Against 2 measured falls of binding with coverage on Ru, the mean absolute error was 0.18 eV (41% of the mean size) in rev-vdW-DF2, 0.15 (34%) in r²SCAN+rVV10, 0.18 (40%) in optB88-vdW and 0.07 (16%) in RPBE. So rev-vdW-DF2 met our pass mark (20% in the layers, and 0.2 eV and 50% in the falls). No measured case was of a large ligand, or on Mo or a compound.", "For 42 random fragments and faces, a search twice as long from another seed differed by 0.010 eV a copy on average over 216 counts (4% of their mean change with coverage), and 0.24 at worst, where no atom of the slab had moved by over 0.8 Å. Where one had, it was 0.037 eV a copy on average over 69 counts (11% of their mean change with coverage), and 0.23 at worst.", "In 54 random cases with no spin in the narrower cells, VASP's r²SCAN+rVV10 gave the changes in a copy's mean energy with coverage within 0.011 eV of this program's on average (2.4% of their mean size), and 0.05 eV at worst."], "search": "At each count the learned potential PET-MAD began 80 to 96 relaxations, of ordered and random arrangements and of changes to the lowest. Another learned potential also ranked the lowest, with short anneals. DFT relaxed up to 7 of each count, and a lower one may exist.", "reaction": "SiH4(g) → SiH3* + 0.5 H2(g)", "how_to_read": "A further copy's energy is the mean for those added since the row before. Structures have z from the clean slab's highest atom, and leave out H. Distances between copies leave out H. Only the last listed copy vibrates, with everything else still, and it needn't be a typical one.", "clean_face_in_rev-vdW-DF2": {"sides_Å": [[10.04, 0.0], [-0.74, 10.01]], "repeats_of_its_smallest_cell": 3, "work_function_eV": 4.92, "highest_atoms_Å": "Mo 1.76 9.10 -2.03; Mo 5.35 5.76 -2.03; Mo 8.95 2.43 -2.03; Mo 5.74 2.58 -2.03; Mo 8.59 9.25 -2.03; Mo 2.15 5.92 -2.03; Si 4.12 0.83 -0.90; Si 6.97 7.51 -0.90; Si 0.53 4.17 -0.90; Mo 3.24 3.49 -1.02; Mo 6.84 0.16 -1.02; Mo -0.35 6.83 -1.02; Mo 1.40 1.51 -1.02; Mo 4.26 8.19 -1.02; Mo 7.85 4.85 -1.02; Si 0.16 9.18 0.00; Si 3.75 5.84 0.00; Si 7.34 2.50 0.00; Si 1.95 7.51 0.00; Si 5.55 4.17 0.00; Si 9.14 0.83 0.00"}, "layers": [{"copies": 1, "per_nm²": 1.0, "each_further_copy_eV": {"rev-vdW-DF2": -1.31, "r²SCAN+rVV10": -1.38, "optB88-vdW": -1.25, "RPBE": -0.81, "range": "0.57 eV, 48% of their mean size (0.13 eV without RPBE)", "signs": "agree"}, "in_rev-vdW-DF2": {"copies_by_their_bonds": {"H to 1 Mo; Si to 2 Mo": 1}, "bonds_to_the_slab_Å": {"H–Mo": "1.85", "Si–Mo": "2.48 to 2.73"}, "mean_bader_charge_e": -0.2, "work_function_eV": 4.89, "largest_move_of_a_slab_atom_Å": 0.21, "the_last_copy's_wavenumbers_cm-1": "76 198 310 332 486 613 677 934 1359 1544 2096 2102", "structure_Å": "Si 8.98 6.06 1.34"}}, {"copies": 2, "per_nm²": 2.0, "each_further_copy_eV": {"rev-vdW-DF2": -1.23, "r²SCAN+rVV10": -1.3, "optB88-vdW": -1.16, "RPBE": -0.7, "range": "0.60 eV, 55% of their mean size (0.14 eV without RPBE)", "signs": "agree"}, "mean_of_all_copies_eV": {"rev-vdW-DF2": -1.27, "r²SCAN+rVV10": -1.34, "optB88-vdW": -1.21, "RPBE": -0.75}, "in_rev-vdW-DF2": {"copies_by_their_bonds": {"H to 1 Mo; Si to 2 Mo": 2}, "bonds_to_the_slab_Å": {"H–Mo": "1.86", "Si–Mo": "2.48 to 2.72"}, "to_the_nearest_other_copy_Å": "5.05", "mean_bader_charge_e": -0.19, "work_function_eV": 4.84, "largest_move_of_a_slab_atom_Å": 0.2, "the_last_copy's_wavenumbers_cm-1": "80 198 311 333 487 608 675 933 1352 1552 2098 2107", "structure_Å": "Si 5.36 9.45 1.34; Si 8.59 5.57 1.34"}}, {"copies": 3, "per_nm²": 3.0, "each_further_copy_eV": {"rev-vdW-DF2": -1.13, "r²SCAN+rVV10": -1.17, "optB88-vdW": -1.06, "RPBE": -0.57, "range": "0.60 eV, 61% of their mean size (0.11 eV without RPBE)", "signs": "agree"}, "mean_of_all_copies_eV": {"rev-vdW-DF2": -1.22, "r²SCAN+rVV10": -1.28, "optB88-vdW": -1.16, "RPBE": -0.69}, "in_rev-vdW-DF2": {"copies_by_their_bonds": {"H to 1 Mo; Si to 2 Mo": 3}, "bonds_to_the_slab_Å": {"H–Mo": "1.86", "Si–Mo": "2.48 to 2.73"}, "to_the_nearest_other_copy_Å": "4.90", "mean_bader_charge_e": -0.19, "work_function_eV": 4.79, "largest_move_of_a_slab_atom_Å": 0.2, "the_last_copy's_wavenumbers_cm-1": "95 198 311 316 492 602 675 935 1342 1573 2113 2119", "structure_Å": "Si 8.98 6.05 1.34; Si 5.38 9.38 1.34; Si 2.53 2.71 1.34"}}, {"copies": 5, "per_nm²": 5.0, "each_further_copy_eV": {"rev-vdW-DF2": -0.58, "r²SCAN+rVV10": -0.6, "optB88-vdW": -0.58, "RPBE": -0.06, "range": "0.54 eV, 119% of their mean size (0.02 eV without RPBE)", "signs": "agree"}, "mean_of_all_copies_eV": {"rev-vdW-DF2": -0.97, "r²SCAN+rVV10": -1.01, "optB88-vdW": -0.93, "RPBE": -0.44}, "in_rev-vdW-DF2": {"copies_by_their_bonds": {"H to 1 Mo; Si to 2 Mo": 3, "Si to 1 Si": 2}, "bonds_to_the_slab_Å": {"H–Mo": "1.85 to 1.86", "Si–Mo": "2.48 to 2.74", "Si–Si": "2.36 to 2.37"}, "to_the_nearest_other_copy_Å": "3.70 to 3.96", "mean_bader_charge_e": -0.09, "work_function_eV": 4.77, "largest_move_of_a_slab_atom_Å": 0.17, "the_last_copy_is_bonded": "Si to 1 Si", "the_last_copy's_wavenumbers_cm-1": "76 103 188 279 466 508 835 896 898 2116 2139 2148", "structure_Å": "Si 2.43 2.83 1.27; Si 4.14 5.88 2.49; Si 8.89 6.14 1.29; Si 5.28 9.48 1.30; Si 10.53 9.24 2.49"}}, {"copies": 6, "per_nm²": 6.0, "each_further_copy_eV": {"rev-vdW-DF2": -0.6, "r²SCAN+rVV10": -0.62, "optB88-vdW": -0.61, "RPBE": -0.04, "range": "0.58 eV, 124% of their mean size (0.02 eV without RPBE)", "signs": "agree"}, "mean_of_all_copies_eV": {"rev-vdW-DF2": -0.9, "r²SCAN+rVV10": -0.95, "optB88-vdW": -0.87, "RPBE": -0.37}, "in_rev-vdW-DF2": {"copies_by_their_bonds": {"H to 1 Mo; Si to 2 Mo": 3, "Si to 1 Si": 3}, "bonds_to_the_slab_Å": {"H–Mo": "1.85", "Si–Mo": "2.48 to 2.73", "Si–Si": "2.36"}, "to_the_nearest_other_copy_Å": "3.71", "mean_bader_charge_e": -0.06, "work_function_eV": 4.76, "largest_move_of_a_slab_atom_Å": 0.17, "the_last_copy_is_bonded": "H to 1 Mo; Si to 2 Mo", "the_last_copy's_wavenumbers_cm-1": "109 207 309 378 491 620 693 925 1371 1506 2102 2115", "structure_Å": "Si 2.42 2.84 1.27; Si 8.87 6.18 1.26; Si 7.73 2.56 2.49; Si 0.54 9.23 2.49; Si 4.13 5.90 2.49; Si 5.27 9.51 1.26"}}, {"copies": 7, "per_nm²": 7.0, "each_further_copy_eV": {"rev-vdW-DF2": 0.07, "r²SCAN+rVV10": 0.0, "optB88-vdW": 0.12, "RPBE": 0.8, "range": "0.80 eV, 323% of their mean size (0.12 eV without RPBE)", "signs": "too near zero to tell"}, "mean_of_all_copies_eV": {"rev-vdW-DF2": -0.77, "r²SCAN+rVV10": -0.81, "optB88-vdW": -0.73, "RPBE": -0.2}, "in_rev-vdW-DF2": {"copies_by_their_bonds": {"Si to 1 Si": 4, "H to 1 Mo; Si to 2 Mo": 3}, "bonds_to_the_slab_Å": {"H–Mo": "1.82 to 1.83", "Si–Mo": "2.47 to 2.73", "Si–Si": "2.38 to 2.40"}, "to_the_nearest_other_copy_Å": "3.38 to 3.78", "mean_bader_charge_e": -0.05, "work_function_eV": 4.66, "largest_move_of_a_slab_atom_Å": 0.21, "the_last_copy_is_bonded": "Si to 1 Si", "the_last_copy's_wavenumbers_cm-1": "117 162 266 368 473 512 834 894 932 2128 2140 2148", "structure_Å": "Si 5.44 9.31 1.26; Si 2.58 2.65 1.26; Si 5.50 4.92 2.42; Si 9.03 5.97 1.22; Si -0.02 9.63 2.53; Si 2.11 6.94 2.48; Si 7.50 2.14 2.53"}}, {"copies": 8, "per_nm²": 8.0, "each_further_copy_eV": {"rev-vdW-DF2": 1.31, "r²SCAN+rVV10": 1.35, "optB88-vdW": 1.56, "RPBE": 2.3, "range": "0.99 eV, 61% of their mean size (0.25 eV without RPBE)", "signs": "agree"}, "mean_of_all_copies_eV": {"rev-vdW-DF2": -0.51, "r²SCAN+rVV10": -0.54, "optB88-vdW": -0.44, "RPBE": 0.11}, "in_rev-vdW-DF2": {"copies_by_their_bonds": {"Si to 1 Si": 4, "H to 1 Mo; Si to 2 Mo": 2, "H to 1 Mo; Si to 1 Mo and 1 Si": 2}, "bonds_to_the_slab_Å": {"H–Mo": "1.81 to 1.83", "Si–Mo": "2.47 to 2.70", "Si–Si": "2.31 to 2.46"}, "to_the_nearest_other_copy_Å": "3.37 to 3.47", "mean_bader_charge_e": -0.08, "work_function_eV": 4.6, "largest_move_of_a_slab_atom_Å": 0.22, "the_last_copy_is_bonded": "H to 1 Mo; Si to 1 Mo and 1 Si", "the_last_copy's_wavenumbers_cm-1": "177 203 313 447 606 616 750 919 1326 1459 2136 2234", "structure_Å": "Si 6.74 2.53 2.43; Si 4.49 5.70 2.42; Si 5.10 8.88 1.19; Si 9.57 0.68 2.51; Si 3.10 0.99 1.08; Si 8.80 6.19 1.23; Si 1.57 7.60 2.65; Si 1.53 3.97 1.08"}}, {"copies": 9, "per_nm²": 9.0, "each_further_copy_eV": {"rev-vdW-DF2": 0.99, "r²SCAN+rVV10": 0.88, "optB88-vdW": 1.14, "RPBE": 1.73, "range": "0.85 eV, 72% of their mean size (0.26 eV without RPBE)", "signs": "agree"}, "mean_of_all_copies_eV": {"rev-vdW-DF2": -0.34, "r²SCAN+rVV10": -0.38, "optB88-vdW": -0.27, "RPBE": 0.29}, "in_rev-vdW-DF2": {"copies_by_their_bonds": {"Si to 1 Si": 5, "H to 1 Mo; Si to 2 Mo": 2, "H to 1 Mo; H to 1 Si; Si to 2 Mo and 1 Si": 1, "H to 1 Si; Si to 1 Mo and 1 Si": 1}, "bonds_to_the_slab_Å": {"H–Mo": "1.79 to 1.82", "H–Si": "1.64 to 1.88", "Si–Mo": "2.44 to 2.70", "Si–Si": "2.40 to 2.56"}, "to_the_nearest_other_copy_Å": "2.70 to 3.28", "contacts_of_bonding_length_between_copies": {"Si–Si": 1}, "mean_bader_charge_e": -0.12, "work_function_eV": 4.49, "largest_move_of_a_slab_atom_Å": 0.28, "the_last_copy_is_bonded": "Si to 1 Si", "the_last_copy's_wavenumbers_cm-1": "149 204 249 415 487 522 842 909 935 2136 2154 2171", "structure_Å": "Si 2.81 5.53 2.45; Si 5.92 8.44 0.99; Si 5.92 1.83 2.15; Si 1.88 2.44 1.16; Si 8.75 5.56 1.21; Si 5.94 4.92 2.45; Si 9.07 1.58 2.49; Si 3.30 8.93 1.41; Si -0.05 8.77 2.53"}}, {"copies": 10, "per_nm²": 9.9, "each_further_copy_eV": {"rev-vdW-DF2": 2.71, "r²SCAN+rVV10": 2.8, "optB88-vdW": 2.98, "RPBE": 3.39, "range": "0.68 eV, 23% of their mean size (0.27 eV without RPBE)", "signs": "agree"}, "mean_of_all_copies_eV": {"rev-vdW-DF2": -0.03, "r²SCAN+rVV10": -0.06, "optB88-vdW": 0.06, "RPBE": 0.6}, "in_rev-vdW-DF2": {"copies_by_their_bonds": {"Si to 1 Si": 6, "H to 1 Mo (×2); Si to 2 Mo and 1 Si": 2, "H to 1 Mo; Si to 2 Mo and 1 Si": 1, "Si to 1 Mo and 2 Si": 1}, "bonds_to_the_slab_Å": {"H–Mo": "1.75 to 1.81", "Si–Mo": "2.43 to 2.68", "Si–Si": "2.33 to 2.92"}, "to_the_nearest_other_copy_Å": "2.55 to 3.75", "contacts_of_bonding_length_between_copies": {"Si–Si": 2, "H–Si": 2}, "mean_bader_charge_e": -0.09, "work_function_eV": 4.45, "largest_move_of_a_slab_atom_Å": 0.36, "the_last_copy_is_bonded": "Si to 1 Mo and 2 Si", "the_last_copy's_wavenumbers_cm-1": "181 242 336 512 677 844 896 955 1370 1428 1827 2104", "structure_Å": "Si 9.39 5.09 1.01; Si 6.10 8.64 0.73; Si -0.51 8.23 2.38; Si 3.05 5.46 2.44; Si 6.28 2.09 2.40; Si 6.12 5.13 2.42; Si 9.06 0.94 2.68; Si 2.50 8.63 2.52; Si 2.94 1.60 1.03; Si 0.68 2.93 1.22"}}], "denser_layers": "With 12 copies DFT's relaxations left no such layer: a copy broke up (1 start). Beyond 9 in the cell further copies bind over 3.5 eV more weakly than a lone one in rev-vdW-DF2, so those rows are forced packings. A real layer may saturate well before that.", "lower_structures": ["In rev-vdW-DF2, with 10 in the cell, a start in which a copy broke up ended 1.54 eV a cell lower, so that layer is at best metastable."], "whether_the_methods_agree_on_further_copies": {"margin_eV": 0.05, "on_each_member's_sign": {"agree": 7, "disagree": 0, "too_close_to_tell": 2}, "on_each_pair's_order": {"agree": 35, "disagree": 0, "too_close_to_tell": 1}}, "run_times": ["a search for a fragment's layers with the learned potential PET-MAD (102 atoms): 3,722 s on 16 vCPUs (Intel Xeon).", "anneals by molecular dynamics, and relaxations with a learned potential, and not DFT, 10 runs (58 to 102 atoms): 87 to 151 s each on one shared H100.", "relaxations with a learned potential, and not DFT, 10 runs (58 to 102 atoms): 1 to 2 s each on one shared H100.", "rev-vdW-DF2 relaxation of a slab in our DFT code, 39 runs (54 to 102 atoms): 20 to 483 s each on 16 vCPUs (AMD EPYC, Intel Xeon).", "rev-vdW-DF2 single point on a slab in our DFT code, with a search for lower electronic states, 11 runs (54 to 94 atoms): 14 to 1,444 s each on 16 vCPUs (AMD EPYC, Intel Xeon).", "r²SCAN+rVV10 single point on a slab in our DFT code, with a search for lower electronic states, 10 runs (54 to 94 atoms): 81 to 282 s each on 16 vCPUs (AMD EPYC, Intel Xeon).", "optB88-vdW single point on a slab in our DFT code, with a search for lower electronic states, 10 runs (54 to 94 atoms): 19 to 104 s each on 16 vCPUs (AMD EPYC, Intel Xeon).", "RPBE single point on a slab in our DFT code, with a search for lower electronic states, 10 runs (54 to 94 atoms): 16 to 103 s each on 16 vCPUs (AMD EPYC, Intel Xeon).", "rev-vdW-DF2 force constants of an adsorbate by finite differences in our DFT code, 9 runs (58 to 94 atoms): 198 to 476 s each on 16 vCPUs (AMD EPYC, Intel Xeon)."]}